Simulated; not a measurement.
{"molecule": "MoMe5", "what": "How pentamethylmolybdenum ionises, takes up an electron and breaks into ions, in the gas", "formula": "C5H15Mo", "ligands": {"Me": "methyl"}, "about": "Each species is calculated as one molecule in vacuum, in its lowest form found. Molecules are chosen to fill series, and some have never been made.", "series": ["The ions of MMe5, in the gas", "The ions of MoX5, in the gas", "The ions of MoMeₙ, in the gas", "The ions of MoMe₅₋ₙFₙ, in the gas", "The ions of MoMe₅₋ₙClₙ, in the gas", "Ions by the loss of Me from MMe5, in the gas", "Ions by the loss of X from MoX5, in the gas", "Ions by the loss of Me from MoMeₙ, in the gas"], "method": {"program": "PySCF 2.15.1, with density fitting. Our own code converges most of its orbitals, by direct minimisation, moves the atoms, and does some of its sums in a faster order.", "structures": "Relaxed in ωB97X-D3(BJ) and def2-TZVP (def2-SVP on C and H past 12 atoms), with core potentials beyond Kr, and with diffuse s and p functions for an anion. Differences of its forces gave the harmonic vibrations. Hirshfeld's charges and spins rest on spherical, spin-restricted Hartree–Fock atoms in their ground configurations, with fractional fillings.", "search": "A neutral's shapes, conformers and spins were searched with the learned potential OrbMol-v2, and then with DFT. Each ion was relaxed in its likely spins, first in def2-SVP, from the neutral's structure, from forms that the potential proposed and, with up to 8 atoms, from stretched and bent ones. It's the lowest form that any start reached, even if its bonds changed. Other isomers weren't searched for, and may lie lower.", "energies": "Differences of single points on those structures, with all electrons and scalar relativity (X2C), in x2c-TZVPPall with diffuse s, p and d functions (on H, x2c-TZVPall with a diffuse s). Each electronic state is the lowest found in ωB97X-D3(BJ), and the other methods start from it. Open shells are unrestricted, and so is a singlet where that was found to lower it. The main method is ωB97M-V, whose VV10 term is added after convergence, and B2GP-PLYP is a double hybrid. Each species has the spin that is lowest in ωB97M-V, unless all three other functionals put another lower. PBE0, and r²SCAN more so, tend to spread a hole or an extra electron too widely, which makes such ions too stable. An anion counts only if it holds its electron, in ωB97M-V and at its own structure, since the energy of one that doesn't depends on the basis.", "CCSD(T)": "On BHandHLYP's determinant of the same state, in x2c-QZVPPall with diffuse s to f functions (on H, x2c-TZVPPall with diffuse s and p). The empty orbitals are cut to the natural ones with fillings over about 10⁻⁴, and MP2 adds the rest. The valence is correlated, with the outer core of groups 1 to 12 and the filled d shell of groups 13 and 14. It isn't extrapolated to a complete basis.", "shared_terms": "Every method's value includes the same spin–orbit shift, from two-component X2C with Boettger's screening, in a split-valence basis, with 30% exact and 70% non-collinear Slater exchange, whose spin part is scaled where a transition metal's spin would otherwise change. In tests that scaling itself lowered a state by up to 0.14 eV (2% of an ionisation energy), and which states had it isn't recorded. The shift can also miss much of a degenerate level's lowering, which matters most in small radicals of heavy metals. Adiabatic values and thresholds are for 0 K, with the same unscaled zero-point energies. Vertical ones have none. An affinity is positive where the anion lies below the neutral.", "neutrals_whose_search_was_refined_in_PBE0-D3(BJ)_in_dft": ["MoMe5", "MoMe4", "CH3"]}, "checks_against_measurements": ["On 24 measured vertical ionisation energies of transition metals' compounds (d⁰ and d¹⁰ halides and oxides, metallocenes and two carbonyls), ωB97M-V is off by a mean of 0.22 eV (2.3%), which passes the limit of 5% that was set beforehand, as do its trends. It had no case like this one, so this counts as unchecked.", "On 23 measured adiabatic ionisation energies of transition metals' compounds (small oxides, carbonyls, Cp compounds and three monofluorides), ωB97M-V is off by a mean of 0.22 eV (2.9%), which passes the limit of 5% that was set beforehand, as do its trends. It had no case like this one, so this counts as unchecked.", "On 36 measured adiabatic electron affinities of transition metals' compounds (mostly oxides and carbonyls, with only two halides), ωB97M-V is off by a mean of 0.20 eV (9.8%), which passes the limit of 12% that was set beforehand, as do its trends. It had no case like this one, so this counts as unchecked.", "On 14 measured vertical detachment energies (two thirds of them of metal halides' closed-shell anions), ωB97M-V is off by a mean of 0.13 eV (2.7%), but that is too few to judge. It gave no value for 1 more. Its mean signed error is -2.0%, and its largest is 0.22 eV. Its differences between related molecules are 17% off, and 5 of the 5 that are clearly not zero have the right sign. The other methods' mean errors are PBE0-D3(BJ) 11.1% on 14, r²SCAN-D4 15.0% on 14, B2GP-PLYP-D3(BJ) 5.4% on 14, CCSD(T) 1.2% on 14.", "On 16 measured thresholds of dissociative ionisation (of halomethanes, three hydrides and three carbonyls), ωB97M-V is off by a mean of 0.25 eV (2.1%), which passes the limit of 3% that was set beforehand, as do its trends. It had no case like this one, so this counts as unchecked.", "Vertical affinities and the other thresholds have no check of their own."], "check_of_the_search": "120 of these molecules, of up to 25 atoms, were drawn at random and calculated again from other starts, with twice the search. Of 63 main-group ones, 59 kept their ionisation energies and adiabatic affinity within 0.05 eV (about 0.5% of an ionisation energy), and in 1 a value changed by over 0.2 eV or only one search found the ion. Of 57 with a transition metal, 54 kept their ionisation energies and adiabatic affinity within 0.05 eV (about 0.5% of an ionisation energy), and in none a value changed by over 0.2 eV or only one search found the ion.", "check_in_a_second_code": "Psi4 1.11 repeated ωB97M-V's single points for 56 small molecules drawn at random, from its own first guess and with no search for the electronic state. Of 99 adiabatic ionisation energies and affinities, 88 agree within 0.02 eV (about 0.2% of an ionisation energy, or 1% of an affinity), and 9 differ by over 0.1 eV. In 8 of those Psi4's total energies are the higher, as they would be if it stopped in a higher state. The median difference is 0.3 meV. ", "doubts": ["Some of these results are doubtful; see the notes after them."], "ionisation": {"vertical_ionisation_energy": {"eV": {"ωB97M-V": 7.14, "PBE0-D3(BJ)": 7.06, "r²SCAN-D4": 6.94, "B2GP-PLYP-D3(BJ)": 6.98, "CCSD(T)": 7.11}, "agreement": "They agree on its sign, and span 0.20 eV (3% of ωB97M-V's).", "of_which_eV": {"spin–orbit": 0.0}}, "adiabatic_ionisation_energy": {"the_ion_is": "rearranged", "eV": {"ωB97M-V": 6.43, "PBE0-D3(BJ)": 6.39, "r²SCAN-D4": 6.54, "B2GP-PLYP-D3(BJ)": 6.63, "CCSD(T)": 6.7}, "agreement": "They agree on its sign, and span 0.31 eV (5% of ωB97M-V's).", "of_which_eV": {"zero-point": 0.06, "spin–orbit": 0.0}}, "the_ion's_relaxation_from_the_neutral's_structure_in_ωB97M-V_eV": -0.77, "the_orbital_that_is_emptied_in_ωB97M-V": {"percent_on": {"Mo 4d": 88, "H 1s": 8}, "rms_radius_Å": 1.4, "without_that_electron_it_is_a": "singlet"}, "notes": ["MoMe5⁺ has 1 new Mo–H contact at a bonding distance (2.04 Å) and 1 new C–C contact at a bonding distance (1.53 Å).", "A spectrum is unlikely to show the adiabatic value, since that form is so unlike the neutral, and a barrier may lie between them.", "In the search's def2-SVP, the lowest form with the neutral's bonds is a singlet 0.7 eV higher, which may not be a minimum."]}, "attachment": {"vertical_electron_affinity": {"eV": {"ωB97M-V": 0.35, "PBE0-D3(BJ)": 0.13, "r²SCAN-D4": 0.03, "B2GP-PLYP-D3(BJ)": 0.12, "CCSD(T)": 0.3}, "agreement": "They leave its sign open, as one is within 0.05 eV of zero, and span 0.32 eV (91% of ωB97M-V's).", "of_which_eV": {"spin–orbit": 0.01}}, "adiabatic_electron_affinity": {"eV": {"ωB97M-V": 1.29, "PBE0-D3(BJ)": 1.07, "r²SCAN-D4": 0.97, "B2GP-PLYP-D3(BJ)": 1.03, "CCSD(T)": 1.19}, "agreement": "They agree on its sign, and span 0.32 eV (25% of ωB97M-V's).", "of_which_eV": {"zero-point": 0.16, "spin–orbit": 0.0}}, "anion's_vertical_detachment_energy": {"eV": {"ωB97M-V": 2.32, "PBE0-D3(BJ)": 2.22, "r²SCAN-D4": 2.12, "B2GP-PLYP-D3(BJ)": 2.2, "CCSD(T)": 2.31}, "agreement": "They agree on its sign, and span 0.20 eV (9% of ωB97M-V's).", "of_which_eV": {"spin–orbit": -0.05}}, "the_ion's_relaxation_from_the_neutral's_structure_in_ωB97M-V_eV": -0.79, "the_extra_electron's_orbital_in_the_relaxed_anion_in_ωB97M-V": {"percent_on": {"Mo 4d": 90, "H 1s": 8}, "rms_radius_Å": 1.4, "without_that_electron_it_is_a": "doublet"}}, "breaking": {"a_threshold_is": "The least energy that an electron has to bring, for two parts at rest in their lowest forms. An ion can appear later than that, since no barrier or rate of breaking is calculated, and attachment happens only at the molecule's resonances, which aren't calculated either. A negative threshold means that the step gives out energy. To break a bond into neutrals or an ion pair, an electron usually has to excite the molecule first, which can take several eV more than the energy given. Only the breaks that are listed were calculated, and another, such as one within a ligand or the loss of H2 or HX, may need less.", "breaks": [{"parts": [{"species": "MoMe4", "name": "tetramethylmolybdenum", "spins": {"MoMe4": "triplet"}, "notes": ["Its ions weren't calculated here."]}, {"species": "CH3", "name": "methyl radical", "spins": {"CH3": "doublet", "CH3⁺": "singlet", "CH3⁻": "singlet"}, "in_ωB97M-V_eV": {"adiabatic ionisation energy": 9.74, "adiabatic electron affinity": 0.05}}], "thresholds": [{"bond dissociation energy at 0 K": "MoMe5 → MoMe4 + CH3", "eV": {"ωB97M-V": 1.22, "PBE0-D3(BJ)": 1.19, "r²SCAN-D4": 1.14, "B2GP-PLYP-D3(BJ)": 1.34, "CCSD(T)": 1.39}, "agreement": "They agree on its sign, and span 0.25 eV (20% of ωB97M-V's).", "of_which_eV": {"zero-point": -0.25, "spin–orbit": 0.0}}, {"dissociative ionisation": "e⁻ + MoMe5 → MoMe4 + CH3⁺ + 2 e⁻", "eV": {"ωB97M-V": 10.96, "PBE0-D3(BJ)": 11.18, "r²SCAN-D4": 11.3, "B2GP-PLYP-D3(BJ)": 11.11, "CCSD(T)": 11.2}, "agreement": "They agree on its sign, and span 0.34 eV (3% of ωB97M-V's).", "of_which_eV": {"zero-point": -0.21, "spin–orbit": 0.0}, "dissociation_energy_of_MoMe5⁺_into_these_in_ωB97M-V_eV": 4.52}, {"dissociative attachment": "e⁻ + MoMe5 → MoMe4 + CH3⁻", "eV": {"ωB97M-V": 1.17, "PBE0-D3(BJ)": 1.27, "r²SCAN-D4": 1.27, "B2GP-PLYP-D3(BJ)": 1.39, "CCSD(T)": 1.34}, "agreement": "They agree on its sign, and span 0.22 eV (19% of ωB97M-V's).", "of_which_eV": {"zero-point": -0.28, "spin–orbit": 0.0}, "dissociation_energy_of_MoMe5⁻_into_these_in_ωB97M-V_eV": 2.46}]}], "notes": ["Some or all of the channels that give an ion of MoMe4 are missing here, and they may need much less than those given."]}, "structures": [{"species": "MoMe5", "spin": "doublet", "⟨S²⟩_in_ωB97M-V": 0.76, "in_ωB97X-D3(BJ)": {"parts": [{"part": "Mo", "count": 1, "Hirshfeld_charge_e": 0.69, "Hirshfeld_spin": 0.93}, {"part": "Me", "count": 1, "distances_Å": {"Mo–C": 2.072}, "Hirshfeld_charge_e": -0.11, "Hirshfeld_spin": 0.0}, {"part": "Me", "count": 4, "distances_Å": {"Mo–C": 2.114}, "Hirshfeld_charge_e": -0.15, "Hirshfeld_spin": 0.02}], "angles_degrees": {"C–Mo–C": [80, 81, 114, 132]}, "zero_point_energy_eV": 4.86, "atoms_Å": "Mo 0.000 0.000 0.000; C -1.699 1.186 -0.025; H -1.425 2.229 0.217; H -2.430 0.827 0.722; H -2.169 1.164 -1.025; C -0.307 -1.960 -0.731; H 0.620 -2.474 -1.028; H -0.854 -2.599 -0.019; H -0.920 -1.829 -1.644; C 1.154 0.128 -1.769; H 1.216 1.206 -2.012; H 0.676 -0.405 -2.608; H 2.183 -0.246 -1.655; C 1.714 0.981 0.767; H 1.385 1.494 1.690; H 2.110 1.727 0.060; H 2.527 0.291 1.042; C 0.270 -1.083 1.799; H 0.591 -0.443 2.637; H 0.977 -1.921 1.703; H -0.724 -1.511 2.029"}}, {"species": "MoMe5⁺", "spin": "triplet", "⟨S²⟩_in_ωB97M-V": 2.02, "spins_relaxed": ["singlet", "triplet"], "starts_relaxed": {"by the learned potential": 36, "by DFT": 6}, "in_ωB97X-D3(BJ)": {"parts": [{"part": "Mo", "count": 1, "Hirshfeld_charge_e": 0.77, "Hirshfeld_spin": 1.73}, {"part": "Me", "count": 3, "distances_Å": {"Mo–C": 2.049}, "Hirshfeld_charge_e": -0.03, "Hirshfeld_spin": 0.05}, {"part": "Me", "count": 1, "distances_Å": {"Mo–C": 2.946}, "Hirshfeld_charge_e": 0.14, "Hirshfeld_spin": 0.03}, {"part": "Me", "count": 1, "distances_Å": {"Mo–C": 2.417}, "Hirshfeld_charge_e": 0.19, "Hirshfeld_spin": 0.07}], "angles_degrees": {"C–Mo–C": [31, 91, 94, 101, 107, 108, 112, 116, 143]}, "zero_point_energy_eV": 4.92, "atoms_Å": "Mo 0.000 0.000 0.000; C -1.550 1.324 0.209; H -1.242 2.336 0.519; H -2.322 0.940 0.900; H -1.994 1.380 -0.807; C -0.811 -1.824 -0.465; H -0.023 -2.588 -0.599; H -1.513 -2.165 0.318; H -1.368 -1.723 -1.416; C 1.251 0.538 -1.526; H 1.735 1.519 -1.383; H 0.603 0.587 -2.426; H 2.022 -0.235 -1.697; C 1.564 1.406 2.064; H 1.312 2.026 2.936; H 1.198 1.957 1.177; H 2.657 1.341 1.981; C 0.948 0.016 2.223; H 1.341 -0.523 3.098; H 1.266 -0.727 1.431; H -0.151 0.020 2.376"}}, {"species": "MoMe5⁻", "spin": "triplet", "⟨S²⟩_in_ωB97M-V": 2.02, "spins_relaxed": ["singlet", "triplet"], "electronic_energies_of_other_low_spins_over_this_one_eV": {"singlet": {"ωB97M-V": 0.42, "PBE0-D3(BJ)": 0.43, "r²SCAN-D4": 0.46, "B2GP-PLYP-D3(BJ)": 0.43, "note": "This is a mixture of spins (⟨S²⟩ is 1.00 in ωB97M-V), so the pure singlet's gap may differ much. It's probably about twice as large."}}, "starts_relaxed": {"by the learned potential": 36, "by DFT": 4}, "in_ωB97X-D3(BJ)": {"parts": [{"part": "Mo", "count": 1, "Hirshfeld_charge_e": 0.58, "Hirshfeld_spin": 1.77}, {"part": "Me", "count": 3, "distances_Å": {"Mo–C": 2.121}, "Hirshfeld_charge_e": -0.25, "Hirshfeld_spin": 0.03}, {"part": "Me", "count": 2, "distances_Å": {"Mo–C": 2.26}, "Hirshfeld_charge_e": -0.41, "Hirshfeld_spin": 0.07}], "angles_degrees": {"C–Mo–C": [90, 120, 180]}, "zero_point_energy_eV": 4.699, "atoms_Å": "Mo 0.000 0.000 0.000; C -0.877 1.281 -1.445; H -0.156 1.805 -2.096; H -1.356 2.044 -0.795; H -1.674 0.816 -2.053; C -1.892 -1.235 0.052; H -1.862 -2.020 0.837; H -2.794 -0.618 0.257; H -2.081 -1.758 -0.910; C 1.096 -1.706 -0.623; H 1.014 -1.623 -1.728; H 0.654 -2.674 -0.328; H 2.171 -1.681 -0.366; C 1.892 1.235 -0.052; H 2.410 1.173 -1.033; H 2.629 0.912 0.714; H 1.698 2.314 0.134; C -0.220 0.424 2.067; H 0.344 -0.419 2.521; H -1.258 0.369 2.441; H 0.258 1.362 2.400"}}], "notes_on_the_results": {"doubts": ["In the reference determinant of CCSD(T), MoMe5⁻ at the neutral's structure is a mixture of spins (⟨S²⟩ is 0.45, against 0.00 for a pure singlet), which makes CCSD(T) and B2GP-PLYP-D3(BJ) less sure."]}, "run_times": ["ωB97X-D3(BJ) relaxations of a neutral species, with its vibrations, and its single points in four functionals and with spin–orbit coupling, and its ions at that structure, its Hartree–Fock orbitals and its dipole in small fields, in PySCF (21 atoms): 2,075 s on 8 vCPUs (Intel Xeon).", "CCSD(T) in a quadruple-zeta basis, in PySCF, 6 runs (21 atoms): 942 to 7,377 s each on 32 vCPUs (AMD EPYC).", "search over the ions' shapes, conformers and spins, with the learned potential OrbMol-v2, 2 runs (4 to 21 atoms): 24 to 160 s each on 4 vCPUs (AMD EPYC, Intel Xeon).", "ωB97X-D3(BJ) relaxations of a cation, with its vibrations, and its single points in four functionals and with spin–orbit coupling, in PySCF (21 atoms): 1,256 s on 8 vCPUs (AMD EPYC).", "ωB97X-D3(BJ) relaxations of an anion, with its vibrations, and its single points in four functionals and with spin–orbit coupling, in PySCF (21 atoms): 1,656 s on 8 vCPUs (AMD EPYC).", "ωB97X-D3(BJ) relaxations of a neutral species, with its vibrations, and its single points in four functionals and with spin–orbit coupling, in PySCF (17 atoms): 625 s on 8 vCPUs (Intel Xeon).", "CCSD(T) in a quadruple-zeta basis, in PySCF (17 atoms): 3,574 s on 16 vCPUs (AMD EPYC).", "ωB97X-D3(BJ) relaxations of a neutral species, with its vibrations, and its single points in four functionals and with spin–orbit coupling, and its ions at that structure, its Hartree–Fock orbitals and its dipole in small fields, in PySCF (4 atoms): 35 s on 4 vCPUs (AMD EPYC).", "CCSD(T) in a quadruple-zeta basis, in PySCF, 3 runs (4 atoms): 9 to 14 s each on 4 vCPUs (AMD EPYC).", "ωB97X-D3(BJ) relaxations of a cation, with its vibrations, and its single points in four functionals and with spin–orbit coupling, in PySCF (4 atoms): 17 s on 4 vCPUs (AMD EPYC).", "ωB97X-D3(BJ) relaxations of an anion, with its vibrations, and its single points in four functionals and with spin–orbit coupling, in PySCF (4 atoms): 29 s on 4 vCPUs (AMD EPYC).", "a repeat of two charges' ωB97M-V single points, for the orbital between them, in PySCF (21 atoms): 218 s on 8 vCPUs (Intel Xeon)."]}